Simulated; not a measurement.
{"formula": "K2Co2(SO4)3", "space_group": "P2_12_12_1", "property": "magnetic ground state among collinear orders", "method": {"name": "r²SCAN+U (U = 2.3 eV on Co)", "program": "dft", "known_error": "On oxides and halides with a U in our tests, it told rightly whether a magnet has a net moment or is an antiferromagnet in 158 of 184, missed measured ordered moments by 0.3 μB on average, and gave an order to 10 of 11 that really have none. Its competing phases and elements may have used any of our builds. Put on one zero, their energies agreed within 0.13 meV per atom in nine of ten, but about one magnetic run in fifty ended in another state."}, "notes": ["The moments are spins alone, and a site's is that within a sphere whose radius is about 0.4 of its atom's shortest bond.", "A label such as Co2 counts that element's sites, in the structure's order.", "In our tests on oxides, the gap in r²SCAN with a U missed measured ones by 0.5 eV on average, and was about as often too wide as too narrow.", "With a U, an order of the d orbitals can distort a crystal far more than it really does."], "caution": "Some of these results are doubtful; see the notes after them.", "structure": {"cell": {"a": 9.935, "b": 9.946, "c": 9.95}, "sites": [["K", "4a", 0.0503, 0.0513, 0.0496], ["K", "4a", 0.185, 0.3164, 0.6843], ["Co", "4a", 0.0931, 0.9092, 0.4066], ["Co", "4a", 0.1641, 0.6635, 0.8348], ["S", "4a", 0.0187, 0.221, 0.3777], ["S", "4a", 0.1232, 0.9785, 0.7185], ["S", "4a", 0.2181, 0.3752, 0.0187], ["O", "4a", 0.0011, 0.5809, 0.1703], ["O", "4a", 0.0036, 0.5523, 0.7546], ["O", "4a", 0.0369, 0.8144, 0.2232], ["O", "4a", 0.0573, 0.7445, 0.996], ["O", "4a", 0.0772, 0.3279, 0.0023], ["O", "4a", 0.0979, 0.8345, 0.7392], ["O", "4a", 0.1615, 0.2471, 0.4051], ["O", "4a", 0.1695, 0.0028, 0.5785], ["O", "4a", 0.1903, 0.7275, 0.4633], ["O", "4a", 0.225, 0.0318, 0.8122], ["O", "4a", 0.2407, 0.4999, 0.9407], ["O", "4a", 0.2464, 0.4047, 0.1604]], "relaxed_in": "r²SCAN+U (U = 2.3 eV on Co)", "starting_structure": "a calculated one from the Materials Project"}, "values": {"magnetic_order": "antiferromagnetic", "kind_of_order_is_decided_in_this_method": false, "net_moment_μB_per_formula_unit": 0.0, "site_moments_μB": {"Co2": [2.64, -2.64], "Co1": [2.66, -2.66]}, "list_of_orders": [{"order": "the ground state's order (spins opposed in none of the Co1–Co2 pairs at 4.42 Å, all at 4.94 Å, none at 4.96 Å, half of the Co1–Co1 pairs at 6.15 Å and all at 6.18 Å)", "energy_meV_per_magnetic_atom": -2.4}, {"order": "spins opposed in 1/4 of the Co1–Co2 pairs at 4.42 Å, 3/4 at 4.94 Å, 1/4 at 4.96 Å, half of the Co1–Co1 pairs at 6.15 Å and half at 6.18 Å", "energy_meV_per_magnetic_atom": -2.1}, {"order": "spins opposed in none of the Co1–Co2 pairs at 4.42 Å, half at 4.94 Å, all at 4.96 Å, all of the Co1–Co1 pairs at 6.15 Å and none at 6.18 Å", "energy_meV_per_magnetic_atom": -2.1}, {"order": "spins opposed in all of the Co1–Co2 pairs at 4.42 Å, all at 4.94 Å, all at 4.96 Å, none of the Co1–Co1 pairs at 6.15 Å and none at 6.18 Å", "energy_meV_per_magnetic_atom": -1.8}, {"order": "parallel spins", "energy_meV_per_magnetic_atom": 0}]}, "ground_state": {"method": "r²SCAN+U", "program": "dft", "energy_above_hull_meV_per_atom": 0}, "notes_on_the_results": {"notes": ["By their coarse meshes of k-points, the list's energies can be several meV off.", "The crystal's relaxation began in space group P2_13 with 76 atoms in the primitive cell, and didn't keep that symmetry.", "The magnetic order is undecided, since the lowest states are too close to rank with confidence. One of them has a net moment of 1.5 μB per formula unit, and the values are for another. Spins are parallel out to 4.42 Å, and opposed in all of the Co1–Co2 pairs at 4.94 Å and in none at 4.96 Å.", "This is the lowest state found from 46 collinear starts. The list's distances and energies, per Co, are from rougher runs with fewer k-points, on the structure relaxed from parallel spins. With the full k-points, and relaxed only where that promised a gain, this state lies 2.4 meV per Co below parallel spins. Relaxing this order promised next to no gain, so its structure is the one to which the parallel start relaxed. The list leaves out further states, from −2.0 up.", "The electrons with a U may settle in several states, and this is the lowest that a search found in this cell. The orbitals with a U have less symmetry than the starting structure, and the atoms were free to follow. A run that starts from free atoms' orbitals, with high parallel spins, ends instead in a metal. That lies 51 meV per atom above the lowest state that a search of the orbitals finds, with both on a starting guess that a learned potential had relaxed and DFT hadn't."]}}